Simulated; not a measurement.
{"step": "H in the O vacancy + H on a nearby anion → the vacancy + H₂, in a cell of charge +2", "site": "a vacancy of O", "place": "1.1 Å into the β-Ga₂O₃ from interface 1, β-Ga₂O₃(-201) under amorphous Al₂O₃", "stack": "amorphous Al₂O₃ on β-Ga₂O₃(-201)", "series": ["the reactions of one O vacancy (at O145, a vacancy of O) in a stack of amorphous Al₂O₃ on β-Ga₂O₃(-201), by the reagent", "the step H in the O vacancy + H on a nearby anion → the vacancy + H₂, in a cell of charge +2, at the O vacancy of β-Ga₂O₃ in a stack of amorphous Al₂O₃ on β-Ga₂O₃(-201), by its depth at interface 1, β-Ga₂O₃(-201) under amorphous Al₂O₃"], "model": "The clean cell has 270 atoms and is 10.6 × 10.6 Å in the plane. It repeats 14 Å of β-Ga₂O₃ and 11 Å of amorphous Al₂O₃, with no vacuum. The periodic stack has 14 Å of β-Ga₂O₃(-201), at its own lattice, and 11 Å of amorphous Al₂O₃, with two abrupt interfaces and no hydrogen. The glass was melted and quenched between the crystal's faces, with springs to keep the crystal whole, on the learned potential NEP89, and then annealed on the learned potential PET-MAD, while a restraint kept the layers from polarising along the normal. This one was chosen from 8 that r²SCAN relaxed, by their energies, gaps, built-in fields and odd coordinations. r²SCAN aged it by keeping whichever of 350 local disturbances lowered it, and relaxed its atoms and its period. It keeps a mean in-plane tension of 4 GPa, the interfaces' own included. It is one model of many possible local structures. The Al₂O₃ has partly ordered, following the crystal, with its O in five planes, so it is no true glass, though its band edges are taken as the glass's.", "method": "Plane-wave PAW DFT in our DFT code, with waves that fade out about a cutoff of 510 eV and end at 561, the one k-point (¼, ¼, ¼) and 0.01 eV of Gaussian smearing. A model of springs sketched routes for this step, with its possible partners and the sides from which they meet. A learned potential followed those, and proposed 4 routes. The meta-GGA r²SCAN took a single point at each one's top, and relaxed the ends of each, with all atoms free in a fixed lattice. It ran a climbing-image nudged elastic band of five inner images on 3 of them, and the one with about the lowest top is given, with a preference for the named bonds and for low ends. The screened hybrid HSE06 then relaxed that route's ends and band again. The values in the double range-separated hybrid HISS are single points on HSE06's structures. A charge's periodic images are removed by this study's own solution of Komsa and Pasquarello's model for layered dielectrics. A band edge is the bulk's in the same functional, lined up by the potential in its layer. Every functional's start, top and end were solved with a search for lower electronic states. This is one step at one site of one model, and another mechanism can be lower. The energies have no vibrations, tunnelling or temperature.", "known_errors": "Against 10 measured activation energies of H₂'s reaction with dangling bonds and of the H's loss, with zero-point terms, HSE06 was 0.35 eV off on average (16% of their size). That missed our marks, but beat predicting no change between like cases. The others' mean misses were: HISS 0.36 eV (17%), r²SCAN 0.39 eV (18%). At the Si and Ge of a channel, its barriers counted from H₂ in the gas were on average 0.33 eV too low (21%), and its energies to free an H atom 0.48 eV too high (18%). Some of the measured barriers count from H₂ dissolved in the oxide, which could move that first error by 0.1 eV (6%) either way. Those are all in Si, SiGe, SiC or SiO₂, and no other material's, passivant's or step's energy was checked. In 162 cases drawn at random, a wider search from another seed found a top over 0.1 eV lower in r²SCAN for 11, by up to 1.05 eV (65% of its barrier). In 124 cases, VASP's r²SCAN barrier on the same structures differed by 0.01 eV on average (0.9%).", "notes": ["In r²SCAN another route's start, with the reactants placed otherwise, lies 0.15 eV under this one's, so the barrier from there is that much higher."], "conventions": "The reaction energy is the end's less the start's. Each is this route's own local minimum, with the reactants or the products side by side, and their lowest form can lie well under it. Atoms keep their numbers in the clean stack, but for added ones and the site's own H, which follow those, and z runs across the layers. Each near atom is given in one periodic image, so a bond may cross the cell's edge. An IAO charge is an atom's charge in our DFT code's intrinsic atomic orbitals. This thin cell's gap is wider than the bulk's, so it can hold a carrier on atoms that it would leave in a thick layer.", "bonds_in_HSE06": {"broken": ["Ga57–H271", "O255–H272"], "formed": ["H271–H272"]}, "barrier_eV": {"HSE06": 0.49, "HISS": 0.53, "r²SCAN": 0.4}, "reverse_barrier_eV": {"HSE06": 0.22, "HISS": 0.28, "r²SCAN": 0.22}, "reaction_energy_eV": {"HSE06": 0.27, "HISS": 0.25, "r²SCAN": 0.18}, "agreement_of_the_functionals": {"spread_of_the_barrier": "0.13 eV, or 27% of HSE06's barrier", "all_give_the_reaction_energy_one_sign": true}, "paths": {"HSE06": {"distance_along_it_angstrom": [0.0, 0.4, 0.78, 0.95, 1.22, 1.55, 1.97], "uncorrected_energy_eV": [0.0, 0.1, 0.48, 0.45, 0.37, 0.3, 0.27], "lengths_angstrom": {"Ga47–H271": [2.17, 2.28, 2.29, 2.29, 2.29, 2.31, 2.4], "Ga56–H271": [2.8, 2.84, 2.85, 2.83, 2.79, 2.73, 2.68], "Ga57–H271": [1.64, 1.65, 1.83, 1.91, 2.01, 2.11, 2.17], "O255–H272": [0.99, 1.03, 1.43, 1.6, 1.84, 2.08, 2.38], "H271–H272": [1.51, 1.29, 0.89, 0.83, 0.78, 0.77, 0.77]}}, "r²SCAN": {"distance_along_it_angstrom": [0.0, 0.23, 0.53, 0.79, 1.22, 1.55, 1.98], "uncorrected_energy_eV": [0.0, 0.02, 0.22, 0.4, 0.3, 0.23, 0.19], "lengths_angstrom": {"Ga47–H271": [2.16, 2.21, 2.28, 2.29, 2.29, 2.31, 2.39], "Ga56–H271": [2.81, 2.82, 2.85, 2.85, 2.79, 2.73, 2.68], "Ga57–H271": [1.63, 1.63, 1.71, 1.83, 2.0, 2.11, 2.18], "O255–H272": [1.0, 1.01, 1.14, 1.44, 1.84, 2.09, 2.39], "H271–H272": [1.51, 1.43, 1.13, 0.89, 0.78, 0.77, 0.76]}}}, "hydrogen's_vibrations_in_r²SCAN": {"moving_atoms_with_all_others_held": ["H271", "H272"], "harmonic_modes_per_cm": {"start": [768, 880, 1041, 1091, 1593, 3009], "top": [31, 684, 934, 1181, 1402, 2281], "end": [340, 486, 540, 661, 872, 4041]}, "note": "The top's unstable mode needs atoms that are held here, so it isn't among these, and the top's zero-point term keeps a mode too many.", "zero_point_energy_to_add_eV": {"barrier": {"H": -0.116, "D": -0.082}, "reverse_barrier": {"H": -0.026, "D": -0.019}, "reaction_energy": {"H": -0.089, "D": -0.063}}}, "rates": {"about": "Estimates as (kT/h) exp(−barrier/kT), with any zero-point term above, and with no entropy or tunnelling. They are for atoms that already lie as at that end, so the supply of a reactant isn't in them. A barrier under 0.15 eV has none, nor has a path with no top between its ends, or an end that is held or that lies over a dip. The isotope ratio is from the harmonic partition functions of the modes above. An error of 0.1 eV is a factor of 18 at 125 °C, and of 6 at 400 °C.", "forward at 125 °C": {"log10_per_second": {"HSE06": 8.2, "HISS": 7.7, "r²SCAN": 9.3}, "spread_in_decades": 1.6, "rate_over_that_with_D_for_every_moving_H": 2.0}, "forward at 400 °C": {"log10_per_second": {"HSE06": 10.3, "HISS": 10.0, "r²SCAN": 11.0}, "spread_in_decades": 1.0, "rate_over_that_with_D_for_every_moving_H": 1.4}, "reverse at 125 °C": {"log10_per_second": {"HSE06": 10.5, "HISS": 9.7, "r²SCAN": 10.5}, "spread_in_decades": 0.8, "rate_over_that_with_D_for_every_moving_H": 1.4}, "reverse at 400 °C": {"log10_per_second": {"HSE06": 11.7, "HISS": 11.2, "r²SCAN": 11.7}, "spread_in_decades": 0.5, "rate_over_that_with_D_for_every_moving_H": 1.3}}, "electrons_in_HSE06": {"gap of β-Ga₂O₃, eV": 4.19, "start": {"iao_charges": {"H271": -0.19, "H272": 0.38, "Ga56": 1.13, "Ga57": 0.98, "Ga47": 1.09, "O255": -0.7}, "localised orbitals over the valence edge of β-Ga₂O₃": [{"eV": 5.57, "spin": "both", "filling": 0.0, "largest_shares": {"Ga47": 0.13, "H271": 0.11, "Ga57": 0.09, "O121": 0.04}}]}, "top": {"iao_charges": {"H271": -0.1, "H272": 0.23, "Ga56": 1.13, "Ga57": 1.11, "Ga47": 1.11, "O255": -0.82}, "localised orbitals over the valence edge of β-Ga₂O₃": [{"eV": 5.45, "spin": "both", "filling": 0.0, "largest_shares": {"Ga57": 0.1, "H271": 0.09, "Ga47": 0.06, "H272": 0.05}}]}, "end": {"iao_charges": {"H271": 0.07, "H272": 0.07, "Ga56": 1.12, "Ga57": 1.16, "Ga47": 1.12, "O255": -0.89}, "localised orbitals over the valence edge of β-Ga₂O₃": [{"eV": 5.63, "spin": "both", "filling": 0.0, "largest_shares": {"Ga57": 0.12, "Ga47": 0.09, "H272": 0.07, "H271": 0.06}}]}}, "ends_in_HSE06": {"start": [{"atom": "H271", "bonds_angstrom": {"Ga57": 1.637}}, {"atom": "H272", "bonds_angstrom": {"O255": 0.992}}, {"atom": "Ga56", "bonds_angstrom": {"O137": 1.763, "O233": 1.801, "O144": 1.853, "O251": 2.077}, "bond_angles_degrees": [92.1, 93.8, 106.0, 107.6, 122.6, 135.3]}, {"atom": "Ga57", "bonds_angstrom": {"H271": 1.637, "O136": 1.808, "O150": 1.845, "O266": 1.87}, "bond_angles_degrees": [102.6, 104.4, 106.8, 108.5, 113.2, 120.4]}, {"atom": "Ga47", "bonds_angstrom": {"O103": 1.875, "O105": 1.891, "O112": 1.897, "O129": 2.067, "O121": 2.123}}, {"atom": "O255", "bonds_angstrom": {"H272": 0.992, "Al171": 1.906, "Al153": 1.92, "Al152": 1.976}, "bond_angles_degrees": [98.9, 99.4, 100.1, 114.8, 117.6, 119.6]}], "end": [{"atom": "H271", "bonds_angstrom": {"H272": 0.766}}, {"atom": "H272", "bonds_angstrom": {"H271": 0.766}}, {"atom": "Ga56", "bonds_angstrom": {"O137": 1.772, "O233": 1.802, "O144": 1.868, "O251": 2.014}, "bond_angles_degrees": [94.6, 96.8, 104.1, 105.5, 126.1, 132.7]}, {"atom": "Ga57", "bonds_angstrom": {"O136": 1.751, "O266": 1.779, "O150": 1.809}, "bond_angles_degrees": [108.4, 112.5, 135.8]}, {"atom": "Ga47", "bonds_angstrom": {"O112": 1.872, "O103": 1.886, "O105": 1.898, "O129": 2.041, "O121": 2.058}}, {"atom": "O255", "bonds_angstrom": {"Al171": 1.784, "Al153": 1.796, "Al152": 1.841}, "bond_angles_degrees": [117.6, 118.6, 120.1]}]}, "near_atoms_in_HSE06_angstrom": {"start": {"H272": [-0.25, 0.37, 0.26], "H271": [0.43, -0.48, -0.78], "O255": [-0.69, 0.8, 1.04], "Ga57": [0.1, -2.02, -0.32], "Al152": [0.22, -0.19, 2.48], "Ga47": [-0.57, 0.76, -2.25], "O129": [-2.23, 0.37, -1.08], "O233": [2.0, 0.06, 1.49], "O266": [-0.09, -1.92, 1.53], "Al171": [-2.51, 0.37, 0.68], "O121": [-0.04, 2.39, -0.99], "Al153": [-0.07, 2.61, 0.79], "O150": [-1.6, -2.45, -0.88], "Ga56": [3.06, 0.03, 0.04], "O105": [-1.06, -0.86, -3.09], "O144": [2.82, 1.66, -0.81], "O103": [1.09, 1.2, -3.01], "O211": [0.79, 1.53, 3.11], "O217": [-1.46, -0.65, 3.22], "O136": [1.22, -3.23, -1.06], "O137": [3.46, -1.17, -1.2], "O99": [1.71, -1.61, -3.28], "O224": [-3.51, 1.5, 1.58], "O201": [-1.34, 3.64, 1.47], "Al179": [2.89, -1.1, 2.7], "O112": [-1.71, 1.98, -3.16], "Ga58": [-2.13, -4.1, -0.31], "O251": [4.77, -0.43, 1.13], "O240": [4.29, 2.12, 1.45], "Ga60": [4.5, 2.28, -0.4], "O221": [0.63, -4.77, 1.56]}, "top, those over 0.1 Å from the start": {"H272": [0.0, 0.0, 0.0], "H271": [0.42, -0.45, -0.65], "Ga57": [0.08, -2.2, -0.22], "Al171": [-2.41, 0.35, 0.7], "Al153": [-0.07, 2.48, 0.79]}, "end, those over 0.1 Å from the start": {"H272": [0.6, -0.35, -0.47], "H271": [0.87, -0.67, -1.11], "O255": [-0.69, 0.83, 1.14], "Ga57": [0.08, -2.43, -0.14], "Al171": [-2.36, 0.36, 0.73], "Al153": [-0.1, 2.49, 0.78], "Ga56": [3.17, 0.03, 0.08], "O211": [0.87, 1.49, 3.21]}}, "other_routes_in_r²SCAN": ["Its top lies 0.08 eV over the given one's.", "Its top lies 0.21 eV over the given one's."], "run_times": ["r²SCAN relaxation in our DFT code (270 atoms): 60 s on 16 vCPUs (AMD EPYC).", "r²SCAN single point with a search for lower states in our DFT code, 4 runs (270 to 271 atoms): 108 to 219 s each on 16 vCPUs (AMD EPYC, Intel Xeon).", "sketches of the reaction's routes from a model of springs: 5 s on 2 vCPUs (AMD EPYC).", "searches for saddles and their ends with a learned potential, and not DFT (271 atoms): 47 s on one shared H100.", "r²SCAN single point in our DFT code, 4 runs (271 atoms): 35 to 99 s each on 16 vCPUs (AMD EPYC, Intel Xeon).", "r²SCAN relaxation of a reaction's end in our DFT code, 8 runs (271 atoms): 57 to 171 s each on 16 vCPUs (AMD EPYC, Intel Xeon).", "r²SCAN elastic band in our DFT code, 3 runs (271 atoms): 429 to 562 s each on 16 vCPUs (AMD EPYC).", "HSE06 relaxation in our DFT code (270 atoms): 278 s on 16 vCPUs (AMD EPYC).", "HSE06 single point with a search for lower states in our DFT code, 4 runs (270 to 271 atoms): 558 to 1,296 s each on 32 vCPUs (AMD EPYC, AMD EPYC 9755, Intel Xeon).", "HSE06 relaxation of a reaction's end in our DFT code, 2 runs (271 atoms): 370 to 788 s each on 16 vCPUs (Intel Xeon, Intel Xeon Platinum 8488C).", "HSE06 elastic band in our DFT code (271 atoms): 2,559 s on 32 vCPUs (Intel Xeon).", "HISS single point with a search for lower states in our DFT code, 4 runs (270 to 271 atoms): 734 to 1,847 s each on 32 vCPUs (AMD EPYC, AMD EPYC 9755, Intel Xeon).", "r²SCAN displacements of hydrogen in our DFT code, 3 runs (271 atoms): 342 to 379 s each on 16 vCPUs (Intel Xeon)."]}